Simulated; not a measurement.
{"formula": "Pr3Sb5O12", "space_group": "I-43m", "property": "relaxed structure and formation energy", "method": {"name": "r²SCAN", "program": "our DFT code", "known_error": "On compounds of trivalent lanthanides with 4f in the core in our tests, it missed measured volumes by 1.5% and five formation enthalpies by 0.1 eV per atom on average. Its competing phases and elements may have used one too. Put on one zero, their energies agreed within 0.13 meV per atom in nine of ten, but about one magnetic run in fifty ended in another state."}, "notes": ["A learned potential took the relaxation's first steps, and DFT finished it. No distortion of lower symmetry was looked for, except any that an order of spins or orbitals brings, so the crystal may be unstable against one.", "The values with spin–orbit coupling rest on a further run, with no atom moved. All the others leave it out. In our tests on six compounds, our DFT code and VASP differed by 0.01 eV per atom on average in the coupling's effect on the formation energy.", "The hull is built from a list of measured and predicted phases of these elements, in the same method. Most of those were relaxed by a learned potential and then loosely by DFT, which in a few left the potential's cell as it was.", "A label such as Sb1 counts that element's sites, in the structure's order.", "The formation energy is relative to double hcp Pr, rhombohedral Sb and O₂ molecules.", "Our list of phases has no other structure of this formula, so none was compared.", "Pr is calculated as trivalent, with its 4f electrons held in the core, so their moment and levels are left out. Its PAW file is pslibrary's, regenerated with an added f projector that was set by agreement with VASP.", "Holding 4f in the core leaves false steps in formation energy from one lanthanide to the next. In our tests against measurement, and relative to La₂O₃, the sesquioxides in plain r²SCAN are bound too weakly by 0.4 eV for each Pr, 0.25 for Nd and 0.1 for Sm, and too strongly by up to 0.1 for Tb to Er and 0.2 for Tm. Gd's and Lu's, with 4f in the valence, are 0.15 and 0.2 too weak on that scale. The steps are smaller in alloys. The energy above the hull mostly cancels these steps. A frozen 4f shell overstates the lanthanides' contraction. In our r²SCAN tests against measured cells, insulators' volumes were typically 2% too large with Pr or Nd and 1 to 2% too small with Dy to Tm, against 0.5% too large with Y, La or Lu. Pr's filled 4f level can really lie above the anions' bands, and narrow the gap greatly. Pr₂O₃'s measured optical gap is 3.9 eV (quoted by Boust et al., arXiv:2110.00400), while in our test HSE06 gave 5.3 with Pr's 4f shell frozen.", "The gap in r²SCAN is usually too narrow, unless a real 4f level lies inside it.", "Its values with spin–orbit coupling are our DFT code's without it, plus the changes that VASP finds in r²SCAN, since our DFT code can't add it with our PAW files that hold 4f electrons in the core."], "values": {"formation_energy_eV_per_atom": -2.323, "energy_above_hull_meV_per_atom": 0, "band_gap_eV": 3.65, "gap_is_direct": true, "least_direct_gap_eV": 3.65, "density_g_per_cm3": 5.92, "volume_Å3_per_atom": 17.15, "magnetic_order_without_4f_moments": "none", "formation_energy_with_spin_orbit_eV_per_atom": -2.312, "band_gap_with_spin_orbit_eV": 3.63, "least_direct_gap_with_spin_orbit_eV": 3.63, "dimensions_of_bonding": 3, "is_polar": false, "nearest_neighbours_Å": {"Sb–O": 1.96, "Pr–O": 2.36}, "neighbours": {"Pr": "8 O (4 at 2.36 and 4 at 2.71 Å)", "Sb1": "6 O (3 at 2.01 and 3 at 2.84 Å) [SbO₃ trigonal pyramid]", "Sb2": "4 O (2 at 1.96 and 2 at 2.25 Å, the nearest two 103° apart) [SbO₄, all to one side, with angles of 81, 103 and 150°]", "O1": "2 Sb at 1.96 and 2.84 Å and 2 Pr at 2.36 Å", "O2": "2 Sb at 2.01 and 2.25 Å (138° apart) and 2 Pr at 2.71 Å"}, "shortest_distances_of_other_pairs_Å": {"Pr–Sb": 3.7, "Sb–Sb": 3.91, "Pr–Pr": 3.93}, "lowest_mixture_of_other_formulas": [{"formula": "PrSbO4", "space_group": "P2_1/c", "share_of_atoms": 0.9, "formation_energy_eV_per_atom": -2.529, "structure_is_from": "the Materials Project"}, {"formula": "Sb", "share_of_atoms": 0.1}], "energy_above_that_mixture_meV_per_atom": -47}, "measured": ["Measured at an unlisted temperature: a = 11.036 Å (Fernández et al., Journal of Physics and Chemistry of Solids 50, 871, 1989; COD 1539693). The relaxed volume is 2.1% larger. In the measured cell, the relaxed fractional coordinates put every atom within 0.06 Å of its measured place.", "Measured: volume 16.80 Å³/atom (diffraction)."], "structure": {"cell": {"a": 11.112}, "sites": [["Pr", "12d", 0.25, 0.5, 0], ["Sb", "8c", 0.2476, 0.2476, 0.2476], ["Sb", "12e", 0.2797, 0, 0], ["O", "24g", 0.0971, 0.0971, 0.3897], ["O", "24g", 0.138, 0.138, 0.6671]], "relaxed_in": "r²SCAN", "before_relaxation": {"source": "a measured one from the Crystallography Open Database", "space_group": "I-43m", "cell": {"a": 11.036}, "sites": [["Pr", "12d", 0.25, 0.5, 0], ["Sb", "8c", 0.2449, 0.2449, 0.2449], ["Sb", "12e", 0.2838, 0, 0], ["O", "24g", 0.098, 0.098, 0.395], ["O", "24g", 0.14, 0.14, 0.667]]}}, "notes_on_the_results": {"notes": ["Through its 8 O, Pr shares edges with 4 Pr and 8 Sb. Through its 6 O, Sb1 shares edges with 6 Pr, and corners with 6 Sb (Sb–O–Sb 108 to 138°). Through its 4 O, Sb2 shares edges with 4 Pr, and corners with 4 Sb (Sb–O–Sb 108 to 138°).", "The relaxed crystal is itself among the listed phases, one from the Materials Project, and the Materials Project or the COD lists a sample in its space group.", "No moments survive from a start with parallel spins.", "The band gap is direct, at N.", "In VASP's r²SCAN, the gap with spin–orbit coupling is 3.63 eV, against 3.64 eV without it."]}, "run_times": {"relaxation_and_ground_state": ["The learned potential PET-OMat, first guess at the structure, which DFT may not use (40 atoms): 10 s on 4 vCPUs (AMD EPYC).", "Our DFT code, r²SCAN single point (40 atoms, 3×3×3 k-mesh, spin-polarised): 15 s on 16 vCPUs (AMD EPYC).", "Our DFT code, r²SCAN single point (40 atoms, 4×4×4 k-mesh): 53 s on 4 vCPUs (AMD EPYC).", "Our DFT code, r²SCAN relaxation (40 atoms, 3×3×3 k-mesh, 6 steps): 21 s on 16 vCPUs (AMD EPYC).", "Our DFT code, r²SCAN single point with band energies, 3 runs (40 atoms, 3×3×3 k-mesh): from 23 s (bands at 9 k-points) to 34 s (bands at 28 k-points) on 16 vCPUs (AMD EPYC), summing to 89 s."]}}